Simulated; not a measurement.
{"formula": "V6W5Cr", "space_group": "Immm", "property": "Bader charges", "method": {"name": "r²SCAN, with Bader's analysis of the density", "program": "our DFT code", "known_error": "In our tests on over 100 crystals, our DFT code's and VASP's mean charges of an element differed by 0.01 e in the median, and by about 0.3 e at most, in perchlorates, where our DFT code's match a calculation with all the electrons."}, "notes": ["Sites are numbered by element in the order of the structure's list, and are given only where an element's atoms differ by 0.05 e or more.", "A Bader charge is not an oxidation state: in a salt it's usually smaller, and in an alloy it also counts how the atoms share the space.", "Our own script averages the atoms' charges, and gives any maximum of the density on a bond between two like atoms of a non-metal or metalloid to those atoms.", "Electrons between the atoms, as in an electride, count as an atom's unless the density has a maximum there.", "The values leave out spin–orbit coupling.", "The remaining notes are on the crystal's structure and ground state.", "r²SCAN puts the magnetic metals Cr, Fe and Co too low in energy beside many of their compounds, so one that has been made can seem unstable, most of all where that element is among its competing phases.", "r²SCAN can give a metal moments that are too large, or that the real one lacks, and can choose the wrong order."], "structure": {"cell": {"a": 4.309, "b": 6.098, "c": 12.953}, "sites": [["V", "4g", 0, 0.2523, 0], ["V", "8l", 0, 0.2494, 0.3342], ["W", "2b", 0, 0.5, 0.5], ["W", "4i", 0, 0, 0.1667], ["W", "4j", 0.5, 0, 0.3351], ["Cr", "2c", 0.5, 0.5, 0]], "relaxed_in": "r²SCAN", "starting_structure": "a calculated one from the Alexandria database"}, "values": {"mean_charges_e": {"V": 0.7, "W": -0.84, "Cr": -0.02}, "charges_of_unlike_sites_e": {"W1": -0.9, "W2": -0.74, "W3": -0.91}, "mean_basin_volumes_Å3": {"V": 10.4, "W": 19.0, "Cr": 13.2}}, "ground_state": {"method": "r²SCAN", "program": "our DFT code", "energy_above_hull_meV_per_atom": 28, "magnetic_order": "antiferromagnetic"}, "run_times": {"this_property": ["Our DFT code, r²SCAN single point with Bader charges (24 atoms, 270 k-points, spin-polarised): 2.5 min on 16 vCPUs (AMD EPYC)."]}}